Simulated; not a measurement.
{"formula": "ScZn2", "space_group": "P-62m", "property": "relaxed structure and formation energy", "method": {"name": "r²SCAN", "program": "dft", "known_error": "On alloys and other crystals with few anions or none in our tests, it missed measured formation enthalpies by 0.05 eV per atom and volumes by 1.5% on average. Its competing phases and elements may have used any of our builds. Put on one zero, their energies agreed within 0.13 meV per atom in nine of ten, but about one magnetic run in fifty ended in another state."}, "notes": ["DFT took every step of the relaxation. No distortion of lower symmetry was looked for, except any that an order of spins or orbitals brings, so the crystal may be unstable against one.", "The hull is built from a list of measured and predicted phases of these elements, in the same method. Most of those were relaxed by a learned potential and then loosely by DFT, which in a few left the potential's cell as it was.", "In our tests the cohesive energies of 22 transition metals missed by 0.4 eV per atom on average, and a compound carries its elements' errors in proportion.", "The states at the Fermi level are averaged over about 0.1 eV.", "A label such as Zn1 counts that element's sites, in the structure's order.", "The formation energy is relative to hcp Sc (ferromagnetic in r²SCAN, unlike the real metal; the moments lower that metal by about 40 meV per Sc atom) and hcp Zn."], "caution": "Some of these results are doubtful; see the notes after them.", "values": {"formation_energy_eV_per_atom": -0.388, "energy_above_hull_meV_per_atom": 19, "cohesive_energy_eV_per_atom": 2.71, "band_gap_eV": 0.0, "states_at_fermi_level_per_eV_per_atom": 0.4, "unenhanced_sommerfeld_coefficient_mJ_per_K2_per_mol_of_atoms": 0.95, "density_g_per_cm3": 5.73, "volume_Å3_per_atom": 16.98, "magnetic_order": "none", "dimensions_of_bonding": 3, "is_polar": false, "nearest_neighbours_Å": {"Zn–Zn": 2.57, "Sc–Zn": 2.78}, "neighbours": {"Sc": "11 Zn at 2.78 to 3.08 Å and 6 Sc (2 at 3.58 and 4 at 3.69 Å)", "Zn1": "6 Zn at 2.57 Å and 3 Sc at 2.86 Å", "Zn2": "3 Zn at 2.63 Å and 6 Sc at 2.78 Å", "Zn3": "4 Zn (2 at 2.57 and 2 at 2.63 Å) and 6 Sc (2 at 2.93 and 4 at 3.08 Å)"}, "lowest_mixture_of_other_formulas": [{"formula": "ScZn3", "space_group": "Pnma", "share_of_atoms": 0.667, "formation_energy_eV_per_atom": -0.359, "structure_is_by_analogy": true}, {"formula": "ScZn", "space_group": "Pm-3m", "share_of_atoms": 0.333, "formation_energy_eV_per_atom": -0.407, "structure_is_from": "the Materials Project"}], "energy_above_that_mixture_meV_per_atom": -13}, "structure": {"cell": {"a": 7.023, "c": 3.577}, "sites": [["Sc", "3f", 0.4068, 0, 0], ["Zn", "1a", 0, 0, 0], ["Zn", "2d", "1/3", "2/3", 0.5], ["Zn", "3g", 0.7377, 0, 0.5]], "relaxed_in": "r²SCAN", "before_relaxation": {"source": "a calculated one from the Alexandria database", "space_group": "P-62m", "cell": {"a": 7.194, "c": 3.498}, "sites": [["Sc", "3f", 0.4013, 0, 0], ["Zn", "1a", 0, 0, 0], ["Zn", "2d", "1/3", "2/3", 0.5], ["Zn", "3g", 0.7303, 0, 0.5]]}}, "notes_on_the_results": {"notes": ["Started from a learned potential's guess instead, DFT relaxes the crystal into another form, which isn't clearly lower.", "The crystal lies 19 meV per atom above another structure of this formula, one built by analogy with a form of LuZn₂, in space group P6/mmm. That structure has a formation energy of −0.407 eV per atom and 17.1 Å³ per atom, and is listed with 6 atoms in its primitive cell. On its own mesh of k-points, that structure's gap is zero in r²SCAN.", "Another structure of this formula, one from the Materials Project in space group P6_3/mmc, is level with the crystal, and its volume is about 3% smaller.", "No lower state came from starting with parallel or opposed spins."]}, "run_times": {"relaxation_and_ground_state": ["The learned potential PET-MAD, first guess at the structure, which DFT may not use (9 atoms): 11 s on 4 vCPUs (AMD EPYC).", "r²SCAN single point, 20 runs: from 4 s (9 atoms, 324 k-points, light settings) to 35 s (9 atoms, 250 k-points, spin-polarised, light settings) on 4 vCPUs, summing to 5.0 min.", "r²SCAN single point, 6 runs (18 atoms, spin-polarised, light settings): from 8 s to 25 s (both of those: 180 k-points) on 16 vCPUs, summing to 94 s.", "r²SCAN relaxation, 3 runs (9 atoms): from 8 s (128 k-points, 5 steps) to 25 s (360 k-points, 4 steps) on 4 vCPUs, summing to 46 s.", "r²SCAN relaxation (9 atoms, 832 k-points, 5 steps): 8 s on 16 vCPUs (AMD EPYC).", "r²SCAN single point with band energies (9 atoms, 396 k-points, bands at 148 k-points): 7 s on 16 vCPUs (AMD EPYC).", "Together these used 53 vCPU-minutes."]}}